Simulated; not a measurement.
{"formula": "OsTe2", "space_group": "Pnnm", "property": "band gap under pressure", "method": {"name": "r²SCAN, from cells of slightly less and more volume with the shape and atoms relaxed, at 0 K", "program": "dft", "known_error": "In our tests of r²SCAN on nine mostly stiff crystals without moments, the gap's dE/d ln V was on average 1.0 eV from the measured one and its dE/dP 7 meV per GPa, though a soft crystal's error per GPa can be many times that."}, "notes": ["The slopes leave out spin–orbit coupling, which can change them."], "caution": "Some of these results are doubtful; see the notes after them.", "structure": {"cell": {"a": 5.32, "b": 6.436, "c": 4.072}, "sites": [["Os", "2a", 0, 0, 0], ["Te", "4g", 0.2224, 0.367, 0]], "relaxed_in": "r²SCAN", "starting_structure": "a calculated one from the Materials Cloud three-dimensional crystals database, as copied in the data set Massive Atomic Diversity"}, "values": {"gap_slope_with_pressure_meV_per_GPa": 6.3, "gap_slope_with_log_volume_eV": -0.81, "least_direct_gap_slope_with_log_volume_eV": -2.26, "hydrostatic_bulk_modulus_GPa": 129}, "ground_state": {"method": "r²SCAN", "program": "dft", "energy_above_hull_meV_per_atom": 0, "band_gap_eV": 0.75, "band_gap_with_spin_orbit_eV": 0.72, "magnetic_order": "none"}, "notes_on_the_results": {"notes": ["With 2% less and more volume (steps of 0.02 in ln V), and the shape and atoms relaxed, the pressure changes by +2.71 and −2.45 GPa, which is a bulk modulus of 129 GPa. Each 1% of volume changes a by 0.41%, b by 0.29% and c by 0.30%.", "The r²SCAN gap changes by +14 meV when squeezed and by −18 meV when stretched, so dE/d ln V is −0.81 eV and dE/dP is 6.3 meV per GPa.", "The least direct gap changes by +43 meV when squeezed and by −47 meV when stretched, so its dE/d ln V is −2.26 eV and its dE/dP is 17.5 meV per GPa.", "A slope of under 1 eV in the volume is within the method's error, so even its sign is unsure.", "The remaining notes are on the crystal's structure and ground state.", "Without spin–orbit coupling, a narrow gap in r²SCAN of a compound of Sb, Te, Hg or Tl can be too wide as well as too narrow."]}, "run_times": {"this_property": ["r²SCAN relaxation in a fixed cell, 6 runs (6 atoms, 280 k-points): from 17 s (1 step) to 30 s (4 steps) on 4 vCPUs (AMD EPYC), summing to 2.5 min.", "r²SCAN single point with band energies, 3 runs (6 atoms, 160 k-points): from 15 s to 16 s (both of those: bands at 62 k-points) on 4 vCPUs (AMD EPYC), summing to 47 s.", "Together these used 13 vCPU-minutes."]}}